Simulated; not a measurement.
{"formula": "In3GaN4", "space_group": "Cm", "property": "point defect", "of": {"defect": "Mg on Ga's site"}, "method": {"name": "HSE06 supercell at one k-point, with the atoms relaxed from where r²SCAN left them after a search in PBEsol, and corrected for its size, with r²SCAN's changes of energy in a larger supercell of 144 atoms", "program": "VASP 6.6.1, with our DFT code for the band gap and the permittivities, and pydefect 0.10.1 for the correction", "known_error": "Only two deep acceptors' levels were checked, which were 0.06 and 0.13 eV deeper than measured; those tests had no larger supercell and no relaxation in the hybrid."}, "notes": ["Charges from +1 to −1 were calculated, in a supercell of 72 atoms whose images lie 10.3 Å apart. There, at one mean-value k-point, away from Γ, VASP relaxed 13 defect structures with PBEsol, and then, with r²SCAN, the best at each charge that the defect held. A relaxation stops, often at its first step in the second functional, once it is predicted to gain under 4 meV more in the first or 8 meV in the second, and that gain is counted. One that runs out of steps may have up to 50 meV left. The size correction (after Kumagai and Oba) uses a static permittivity of 11.9 to 13.2 by axis, from our DFT code's perturbation theory with r²SCAN. That functional gives this crystal a direct gap of only 0.33 eV, so the permittivity is a rough one, from a coarse k-mesh that avoids the points of high symmetry.", "Only the nearest neighbours are listed, so longer bonds may be left out.", "A shallow level's depth isn't the hybrid's own, since the model takes its mass and permittivity from the study in r²SCAN."], "caution": "Some of these results are doubtful; see the notes after them.", "structure": {"cell": {"a": 12.681, "b": 3.449, "c": 5.992, "beta": 117.93}, "sites": [["In", "2a", 0, 0, 0], ["In", "2a", 0.2441, 0, 0.9068], ["In", "2a", 0.4888, 0, 0.4893], ["Ga", "2a", 0.7457, 0, 0.4176], ["N", "2a", 0.1947, 0, 0.2137], ["N", "2a", 0.4337, 0, 0.0975], ["N", "2a", 0.6827, 0, 0.6624], ["N", "2a", 0.9213, 0, 0.5933]], "relaxed_in": "r²SCAN", "starting_structure": "an ordered model of a disordered alloy, made by putting other elements into a structure from the Materials Project or the Crystallography Open Database and relaxing it with the learned potential PET-OMat"}, "values": {"host_band_gap_eV": 1.02, "stable_charges": [0, -1], "transition_levels": [{"charges": "0/-1", "above_valence_band_eV": 0.06, "below_conduction_band_eV": 0.96, "kind": "shallow acceptor"}]}, "ground_state": {"method": "r²SCAN", "program": "our DFT code", "energy_above_hull_meV_per_atom": 47, "magnetic_order": "none"}, "notes_on_the_results": {"notes": ["VASP then relaxed the perfect cell and four of the defect's structures in HSE06, on the same lattice. The perfect cell's atoms moved by up to 0.01 Å, which gained 0.01 eV, and the defect's structures were given the same moves beforehand. The valence-band top is the perfect cell's highest level, moved by r²SCAN's step from its k-point to the true top. The gap of 1.02 eV is HSE06's by our DFT code on r²SCAN's structure, plus the 0.01 eV by which relaxing widened it at the cell's k-point.", "With r²SCAN, VASP also relaxed the states that are stable or nearly so in a larger supercell, of 144 atoms whose images lie 13.2 Å apart, and corrected them likewise. That changed their energies by −0.03 eV at −1. HSE06 wasn't run in that cell, and its energies at those charges are given the same changes.", "As the Fermi level rises through the gap, the defect's charge goes from 0 to −1. (0/−1) is shallow: no deeper state of its hole was found, and a hydrogen-like model with a calculated band mass of 0.66 free-electron masses binds it by roughly 0.058 eV. No positive state was found to be stable in the gap.", "Counting from the valence-band top, the study from r²SCAN's energies, in HSE06's gap of 1.01 eV on r²SCAN's structure, has (0/−1) shallow, about 0.058 eV from the valence-band top by a hydrogen-like model.", "At a charge of −1, it has 4 N at 2.09 to 2.15 Å, where Ga had 4 N at 1.97 to 2.04 Å.", "The defect's own relaxation in HSE06 gained 0.02 eV at +1, 0.03 eV at 0 and 0.01 eV at −1.", "These further numbers aren't settled. Another state at a charge of 0 isn't counted, since some of the charge is in a band. If it is counted, then by HSE06's own states, at +1, 0 and −1, (0/−1) lies 0.14 eV above the valence-band top. The energy of so spread a hole depends on the cell. At its one k-point, the perfect crystal's highest filled level lies 0.15 eV below the valence-band top, and the hole gains up to 0.13 eV by exchange with itself.", "The remaining notes are on the crystal's structure and ground state.", "Another structure of this formula, one from the Materials Project in space group P6_3mc, lies 26 meV per atom below the crystal.", "In r²SCAN, a gap as narrow as this crystal's is often half the real one, or less."]}, "run_times": {"this_property": ["Our DFT code, r²SCAN single point (8 atoms, 80 k-points): 6 s on 4 vCPUs (Intel Xeon 6975P-C).", "Our DFT code, HSE06 single point with band energies (8 atoms, 135 k-points, bands at 1 k-point): 65 s on 16 vCPUs (AMD EPYC).", "Our DFT code, r²SCAN single point with band energies (8 atoms, 225 k-points, bands at 4 k-points): 16 s on 4 vCPUs (Intel Xeon).", "Our DFT code, r²SCAN DFPT permittivity and Born charges with their ground state (8 atoms, 80 k-points): 64 s on 16 vCPUs (AMD EPYC).", "Our DFT code, r²SCAN DFPT Γ-point phonons with their ground state (8 atoms, 80 k-points): 5.4 min on 16 vCPUs (AMD EPYC).", "pydefect, finite-size charge corrections, 17 runs: 2 to 4 s each on 4 vCPUs, summing to 45 s.", "Its runs, timed or not, include those on the perfect crystal, and the semilocal search for the defect's structures."]}}